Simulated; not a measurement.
{"formula": "Cu2MgS2", "space_group": "P-3m1", "property": "refractive index and optical absorption", "method": {"name": "r²SCAN by independent particles, moved to HSE06's gap, without excitons, local fields, phonons or spin–orbit coupling", "program": "dft", "known_error": "In our tests on 54 crystals with direct gaps over 1.2 eV, it missed the refractive index measured below the gap by 3% on average, while Abbe numbers were about a quarter too high, and absorption near the edge was often only half the measured."}, "notes": ["The onsets share the error of HSE06's gap. In our tests on 80 compounds of Cu or Ag, HSE06 missed the measured gap by 0.35 eV on average, and was usually too narrow.", "The remaining notes are on the crystal's structure and ground state.", "r²SCAN puts Cu's and Ag's filled d levels too high, so such a compound's gap is typically 0.6 to 1.1 eV too narrow, and can close."], "structure": {"cell": {"a": 3.77, "c": 6.277}, "sites": [["Cu", "2d", "1/3", "2/3", 0.3919], ["Mg", "1a", 0, 0, 0], ["S", "2d", "1/3", "2/3", 0.7669]], "relaxed_in": "r²SCAN", "starting_structure": "a calculated one from the Open Quantum Materials Database"}, "values": {"refractive_index_at_long_wavelengths": 2.65, "electronic_permittivity": 7.0, "refractive_index_at_589_nm": 2.88, "refractive_index_at_589_nm_by_polarisation": {"across c": 2.83, "along c": 2.96}, "birefringence_at_long_wavelengths": 0.07, "birefringence_at_589_nm": 0.126, "abbe_number": null, "onset_of_direct_absorption_at_1_per_μm_eV": 2.26, "onset_above_band_gap_eV": 0.12, "onset_of_direct_absorption_at_10_per_μm_eV": 3.23, "direct_absorption_at_589_nm_per_μm": 0, "efficiency_of_an_ideal_solar_cell_0.5_μm_thick_by_direct_absorption_percent": 15.7}, "ground_state": {"method": "r²SCAN", "program": "dft", "energy_above_hull_meV_per_atom": 61, "magnetic_order": "none"}, "notes_on_the_results": {"notes": ["Every transition is moved up by 0.70 eV, which makes the least direct gap 2.25 eV, as in HSE06. The band gap in HSE06 is 2.14 eV, and without phonons nothing is absorbed between the two.", "The transition across r²SCAN's least direct gap, at Γ, is allowed: its Kane energy 2|p|²/m is 4.44 eV, as a mean over polarisations (3.9 across c and 5.5 along c). That is summed over the 3 transitions within about 0.03 eV of the lowest.", "The polarisations' onsets lie close together: their spread, from where one reaches 1 per μm to where all do, is 0.04 eV.", "Up to 9 eV, the mean ε₂, smoothed, has peaks of 7.6 at 5.4 eV, 9.7 at 6.5 eV and 11 at 8.1 eV.", "The mean index rises by 0.1555 from 656 to 486 nm, for an Abbe number of 12.1, which doesn't count, since the crystal absorbs at or near those wavelengths.", "Sunlight (AM1.5G) offers 11.7 mA/cm² above the band gap of 2.14 eV, of which a film 500 nm thick on a mirror, with no reflection at its front, absorbs 9.3 by direct transitions. With only the radiative loss of a perfect absorber with that gap, a film's efficiency would be 15.7%."]}, "run_times": {"this_property": ["HSE06 single point with band energies (5 atoms, 240 k-points, bands at 3 k-points): 16 s on 16 vCPUs (AMD EPYC).", "r²SCAN single point with independent-particle optics, 2 runs (5 atoms, 243 k-points): 6 s (1 k-point for the optics, 9 empty bands) and 1.9 min (17 empty bands) on 4 vCPUs (AMD EPYC).", "Together these used 12 vCPU-minutes."]}}